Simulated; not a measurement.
{"formula": "SrGaAlS4", "space_group": "P4/nbm", "property": "point defect", "of": {"defect": "Ga on Sr's site"}, "method": {"name": "HSE06 supercell at one k-point, with the atoms held where r²SCAN left them after a search in PBEsol, and corrected for its size", "program": "VASP 6.6.1, with our DFT code for the band gap and the permittivities, and pydefect 0.10.1 for the correction"}, "notes": ["Charges from +1 to −1 were calculated, in a supercell of 56 atoms whose images lie 11.9 Å apart. There, at one mean-value k-point, away from Γ, VASP relaxed 13 defect structures with PBEsol, and then, with r²SCAN, the best at each charge that the defect held. A relaxation stops, often at its first step in the second functional, once it is predicted to gain under 4 meV more in the first or 8 meV in the second, and that gain is counted. One that runs out of steps may have up to 50 meV left. The size correction (after Kumagai and Oba) uses a static permittivity of 7.9 to 9.5 by axis.", "Only the nearest neighbours are listed, so longer bonds may be left out.", "The remaining notes are on the crystal's structure and ground state.", "The gap in r²SCAN is typically 20 to 30% too narrow, by our tests."], "caution": "Some of these results are doubtful; see the notes after them.", "structure": {"origin_choice": 2, "cell": {"a": 7.487, "c": 5.948}, "sites": [["Sr", "2a", 0.25, 0.25, 0], ["Ga", "2d", 0.75, 0.25, 0.5], ["Al", "2c", 0.75, 0.25, 0], ["S", "8m", 0.0873, 0.9127, 0.2445]], "relaxed_in": "r²SCAN", "starting_structure": "a calculated one, made by putting other elements into a structure from the Materials Project or the Crystallography Open Database and relaxing it with the learned potential PET-OMat"}, "values": {"host_band_gap_eV": 3.74, "stable_charges": [1, -1], "transition_levels": [{"charges": "+1/-1", "above_valence_band_eV": 1.37, "below_conduction_band_eV": 2.37}]}, "ground_state": {"method": "r²SCAN", "program": "our DFT code", "energy_above_hull_meV_per_atom": 21, "magnetic_order": "none"}, "notes_on_the_results": {"notes": ["VASP then ran HSE06 on three of the defect's structures and on the perfect cell, with the atoms held. Those are the states that were stable in r²SCAN or might become so, and the hybrid hasn't tested any other charge. The valence-band top is the perfect cell's highest level, moved by r²SCAN's step from its k-point to the true top, and the gap of 3.7 eV is HSE06's by our DFT code.", "As the Fermi level rises through the gap, the defect's charge goes from +1 to −1. (+1/−1) lies 1.37 eV above the valence-band top and 2.37 eV below the conduction-band bottom. It takes more than one electron at once (negative U), and there the charge 0 lies 0.14 eV higher.", "Counting from the valence-band top, the study from r²SCAN's energies, in the same gap, has (+1/−1) at 1.40 eV.", "At a charge of +1, it has 4 S at 2.45 Å and 4 Al at 3.90 Å, where Sr had 8 S at 3.16 Å and 4 Al at 3.74 Å (of which 4 S are now 4.11 Å away), and lies 1.4 Å off the site. At a charge of −1, it has 8 S at 3.17 to 3.20 Å and 4 Al at 3.70 Å, where Sr had 8 S at 3.16 Å and 4 Al at 3.74 Å.", "HSE06 often makes so wide a gap too narrow, by a few tenths of an eV or, in the widest, by over 2 eV, so levels may lie further from one edge or both than is given, and one just inside the true gap may be missed."], "on_the_method": {"known_error": "This sort of defect wasn't checked systematically, but donors' levels deeper than 0.1 eV were 0.3 eV from measured ones on average, and anion vacancies' 0.5 eV."}}, "run_times": {"this_property": ["Our DFT code, r²SCAN single point (14 atoms, 36 k-points): 10 s on 4 vCPUs (AMD EPYC).", "Our DFT code, HSE06 single point with band energies (14 atoms, 16 k-points, bands at 2 k-points): 41 s on 16 vCPUs (AMD EPYC).", "Our DFT code, r²SCAN single point with band energies (14 atoms, 54 k-points, bands at 4 k-points): 9 s on 4 vCPUs (AMD EPYC).", "Our DFT code, r²SCAN DFPT Γ-point phonons, permittivity and Born charges with their ground state (14 atoms, 36 k-points, further k-points of its own for the field's response): 23 s on 16 vCPUs (AMD EPYC).", "pydefect, finite-size charge corrections, 13 runs: 2 to 3 s each on 4 vCPUs (Intel Xeon), summing to 27 s.", "Its runs, timed or not, include those on the perfect crystal, and the semilocal search for the defect's structures."]}}